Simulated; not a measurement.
{"material": "amorphous SiO₂/largely crystalline HfO₂ with an oxide layer of 75% Al and 25% Gd", "family": "dipole layers between amorphous silica and largely crystalline hafnia", "design": {"dopant": "Al", "codopant": "Gd", "share": 25}, "added_cations_1e14_per_cm2": {"Al": 5.44, "Gd": 1.81}, "method": "Learned potentials made this structure. NEP89 quenched the two films, and PET-MAD relaxed them, and then, with every mass set to 25 u, melted the middle of the stack at 5000 K, held it at 3200 K for 4.5 ps, cooled it to 1400 K in 9 ps and then to 100 K, and relaxed it. r²SCAN in VASP at 420 eV (PAW, Γ point, dipole correction) then relaxed it for up to 12 steps, towards 0.12 eV/Å. Atoms tagged 0 stayed where the potentials put them, and those tagged 2 moved as one body. A threshold shift is the vacuum step of a blank, which is the same stack with a layer of HfO₂, less this stack's. The learned potential is poor for open 4f shells, so it melted Y in place of Gd, and only the DFT relaxation tells the two apart. There Gd is trivalent, with its 4f electrons held in the core, so their levels are left out of the gap. Our DFT code has no PAW file of Eu, Gd or Yb with 4f in the core, so VASP calculated these cells. The undoped ones are our DFT code's.", "check_against_measurements": "This method missed its check: for six elements, differences between mean shifts were 0.32 V off, where 0.25 was allowed and predicting no change gives 0.44. That supports a large change's direction, and not its size. The other quantities are unchecked. Measured with Al alone, in other stacks: +40 mV for each 10¹⁴/cm² (Suarez-Segovia et al., IEEE Electron Device Letters), and +0.12 V for 0.56 nm of its oxide (Zheng et al., IEEE Transactions on Electron Devices, 2022). Measured with Gd alone, in other stacks: about −0.35 V from a cap of unknown dose, though +0.11 V without the gate's silicon overlayer (Caraveo-Frescas et al., Applied Physics Letters, 2012).", "limits": "There is no silicon channel, gate metal or fixed charge, and the layer was put at the interface by hand. The potentials have no explicit long-range electrostatics. PET-MAD's energies favour large dipoles more than r²SCAN's do, so it probably exaggerates differences between layers. The slab's free faces can set its gap. The melt's height is fixed by an assumed volume for each oxide, which the added thickness mostly repeats.", "note": "This is one small glass. Its step scatters from glass to glass by 0.6 to 1.2 V, depending on the layer, so only the mean of many is a prediction. A state's shares are of its weight inside VASP's PAW spheres, and another division would give other shares.", "zero_of_the_shifts": "The blank only adds HfO₂ to HfO₂, which should shift nothing, yet its vacuum step lies 0.26 ± 0.05 V from that of the stack with no layer, for an unknown cause. So the zero of these shifts is unsure by about that much, and those from the blank were mostly more negative than the measured ones. This layer's mean shift is negative from the blank and positive from the stack with no layer, so the calculation doesn't show which way it moves a threshold.", "threshold_shift_of_all_cells_V": {"mean": -0.094, "standard_error": 0.076, "cells": 127, "mean_from_the_stack_with_no_layer": 0.171}, "r2SCAN": {"vacuum_step_hafnia_less_silica_eV": -0.483, "slab_gap_eV": 3.713, "highest_filled_state_shares": {"O": 0.94, "Si": 0.0, "Hf": 0.06, "Al": 0.0, "Gd": 0.0}, "lowest_empty_state_shares": {"O": 0.08, "Si": 0.01, "Hf": 0.04, "Al": 0.0, "Gd": 0.87}, "threshold_shift_V": -0.534, "largest_force_left_eV_per_angstrom": 0.102, "dopants": {"Al": {"effective_coordination_number": 4.26, "oxygen_bond_angstrom": 1.792, "share_of_its_oxygens_on_Si": 0.44, "share_of_its_oxygens_on_Hf": 0.68}, "Gd": {"effective_coordination_number": 5.32, "oxygen_bond_angstrom": 2.35, "share_of_its_oxygens_on_Si": 0.67, "share_of_its_oxygens_on_Hf": 0.58}}, "Si_O_Si_bridges": 40, "oxygens_on_one_Si": 16, "O_O_bonds": 0}, "structure_from_the_learned_potentials": {"cell_angstrom": [10.5, 10.5, 29.0], "elements": "O Si O O O Si Si Si Si O O Si O O O O Si O O O O O O Si O Si O O O O O Si O O O O Si O O Si O O Si O Si Si O O O Si Si Si Si O Si Si O Si O O O Si Si O O O O O O O O O O Hf O O O Hf Hf Hf O O O Hf O O O O Hf Hf Hf Hf O Hf Hf O O O O O Hf Hf O O O Hf Hf Hf O O O O O O O Hf O O O O O O O Hf O O Hf Hf Hf O O Hf O O O O Hf O O O O O O Hf O Al Al O O O Al Al Gd O O Gd O O O O Al O Al O", "tags": "10011101111111000001100011010111011110101011100001010001110100000111000122221112212121111111212211222121222122221112111221121212211122112211221211111111111111111111", "positions_angstrom": [[5.1, 9.615, 12.356], [4.524, 10.298, 6.003], [1.972, 4.996, 6.549], [3.674, 10.498, 10.191], [2.118, 3.444, 12.752], [7.06, 1.529, 15.579], [3.104, 3.962, 7.119], [9.06, 5.462, 11.561], [6.518, 8.87, 12.49], [0.972, 8.131, 10.617], [8.685, 6.075, 13.029], [0.965, 8.991, 12.004], [3.931, 1.382, 12.502], [7.569, 4.844, 11.034], [4.598, 0.019, 7.641], [3.506, 0.895, 5.339], [0.924, 6.164, 7.014], [7.426, 4.479, 6.396], [9.435, 8.549, 8.713], [10.268, 4.405, 11.635], [7.794, 9.742, 12.076], [1.912, 10.171, 6.944], [0.801, 6.593, 8.583], [9.848, 1.529, 6.347], [0.355, 8.306, 13.333], [5.717, 7.305, 9.989], [3.828, 8.836, 5.778], [9.021, 1.626, 12.25], [4.62, 3.964, 6.452], [4.874, 4.16, 13.606], [2.139, 5.313, 10.929], [10.404, 7.502, 9.58], [3.237, 8.404, 8.297], [9.664, 0.285, 14.518], [4.44, 6.352, 10.187], [2.952, 6.461, 16.281], [3.769, 10.445, 11.842], [7.57, 10.186, 7.596], [7.743, 2.269, 14.295], [2.565, 8.672, 6.823], [10.465, 10.196, 11.611], [9.697, 3.078, 6.754], [9.235, 1.702, 13.862], [6.331, 7.497, 11.536], [3.611, 7.622, 15.323], [2.15, 1.126, 6.222], [9.974, 0.565, 7.66], [9.91, 5.659, 6.63], [6.497, 2.114, 6.983], [3.529, 4.969, 10.145], [7.138, 0.727, 6.412], [8.963, 0.216, 11.462], [8.919, 4.444, 7.102], [8.658, 4.427, 8.72], [4.135, 9.626, 8.925], [7.287, 4.989, 9.39], [5.446, 8.782, 9.458], [1.294, 4.725, 12.224], [6.092, 4.233, 8.598], [2.457, 9.587, 12.279], [2.488, 2.455, 7.118], [8.942, 10.105, 8.478], [6.124, 3.7, 7.055], [1.508, 7.546, 6.34], [8.492, 1.073, 5.568], [6.889, 6.555, 9.167], [8.628, 0.338, 9.89], [9.38, 6.626, 10.482], [3.309, 4.565, 8.584], [6.03, 0.002, 5.467], [0.724, 1.404, 5.49], [4.324, 3.854, 10.977], [3.586, 2.726, 21.843], [5.337, 3.843, 22.124], [0.09, 5.253, 21.642], [5.33, 5.214, 23.593], [3.218, 9.446, 17.77], [5.091, 3.053, 17.806], [7.255, 4.899, 19.377], [7.089, 1.26, 23.233], [7.087, 0.003, 21.652], [4.258, 1.258, 18.133], [1.836, 10.464, 23.605], [3.871, 4.793, 15.353], [7.084, 7.977, 21.834], [8.921, 9.251, 19.928], [1.794, 1.258, 19.234], [9.672, 5.383, 15.518], [0.51, 9.506, 15.34], [3.529, 10.464, 19.457], [0.123, 5.423, 19.591], [3.408, 5.293, 19.552], [3.575, 5.254, 21.642], [9.662, 3.625, 16.498], [8.84, 3.842, 22.127], [8.833, 5.216, 23.594], [1.69, 3.994, 20.033], [2.39, 8.647, 15.16], [8.842, 10.464, 23.604], [5.337, 10.464, 23.607], [5.334, 9.094, 22.134], [2.054, 7.833, 18.288], [3.584, 0.002, 21.65], [0.467, 9.56, 17.433], [0.089, 2.727, 21.845], [3.58, 6.505, 23.228], [1.837, 3.844, 22.13], [0.109, 10.441, 19.309], [0.088, 0.004, 21.646], [0.083, 7.978, 21.837], [5.34, 2.407, 23.653], [1.829, 7.657, 23.657], [10.492, 6.956, 18.172], [1.901, 0.577, 15.097], [7.101, 0.034, 18.178], [3.588, 1.257, 23.233], [8.945, 4.25, 20.082], [6.854, 2.857, 18.755], [3.827, 6.943, 18.649], [1.84, 2.406, 23.661], [5.335, 7.654, 23.656], [9.777, 7.814, 15.471], [7.361, 8.111, 16.93], [7.082, 6.507, 23.223], [1.845, 9.194, 19.913], [7.08, 5.253, 21.638], [7.108, 8.85, 19.111], [8.835, 9.095, 22.13], [0.089, 1.256, 23.234], [5.334, 4.65, 16.592], [4.351, 6.623, 14.225], [8.893, 6.74, 17.014], [7.091, 2.728, 21.84], [8.83, 7.657, 23.654], [6.757, 8.074, 13.902], [1.759, 6.541, 19.87], [1.833, 9.095, 22.131], [3.582, 7.978, 21.843], [6.793, 10.486, 15.239], [5.257, 4.399, 19.791], [1.834, 5.215, 23.604], [8.838, 2.407, 23.66], [8.242, 1.998, 16.663], [0.083, 6.509, 23.227], [3.18, 3.812, 18.089], [7.928, 1.522, 18.386], [6.585, 8.81, 15.534], [0.823, 2.371, 16.812], [8.252, 4.827, 17.516], [5.28, 9.276, 19.957], [3.845, 3.123, 12.501], [10.165, 6.619, 14.125], [6.202, 5.839, 13.119], [4.826, 8.666, 15.751], [9.51, 1.503, 19.041], [3.859, 0.224, 16.087], [5.598, 2.011, 16.072], [0.335, 4.254, 18.024], [10.327, 2.774, 14.495], [1.054, 5.759, 13.432], [1.458, 2.25, 15.166], [7.71, 6.81, 19.048], [1.587, 2.906, 18.43], [2.97, 3.075, 15.35]]}, "structure_after_r2SCAN": {"cell_angstrom": [10.5, 10.5, 29.0], "elements": "O Si O O O Si Si Si Si O O Si O O O O Si O O O O O O Si O Si O O O O O Si O O O O Si O O Si O O Si O Si Si O O O Si Si Si Si O Si Si O Si O O O Si Si O O O O O O O O O O Hf O O O Hf Hf Hf O O O Hf O O O O Hf Hf Hf Hf O Hf Hf O O O O O Hf Hf O O O Hf Hf Hf O O O O O O O Hf O O O O O O O Hf O O Hf Hf Hf O O Hf O O O O Hf O O O O O O Hf O Al Al O O O Al Al Gd O O Gd O O O O Al O Al O", "tags": "10011101111111000001100011010111011110101011100001010001110100000111000122221112212121111111212211222121222122221112111221121212211122112211221211111111111111111111", "positions_angstrom": [[5.09, 9.624, 12.283], [4.524, 10.298, 6.003], [1.972, 4.996, 6.549], [3.657, 10.51, 10.173], [1.973, 3.381, 12.64], [6.788, 1.589, 15.4], [3.104, 3.962, 7.119], [8.998, 5.476, 11.521], [6.493, 8.861, 12.447], [0.948, 8.153, 10.592], [8.617, 6.096, 12.969], [0.934, 9.011, 11.972], [3.856, 1.351, 12.546], [7.511, 4.858, 11.003], [4.598, 0.019, 7.641], [3.506, 0.895, 5.339], [0.924, 6.164, 7.014], [7.426, 4.479, 6.396], [9.435, 8.549, 8.713], [10.194, 4.401, 11.533], [7.797, 9.697, 12.05], [1.912, 10.171, 6.944], [0.801, 6.593, 8.583], [9.848, 1.529, 6.347], [0.273, 8.304, 13.264], [5.716, 7.287, 9.965], [3.828, 8.836, 5.778], [8.889, 1.653, 12.143], [4.62, 3.964, 6.452], [4.677, 4.188, 13.557], [2.111, 5.321, 10.906], [10.391, 7.501, 9.567], [3.237, 8.404, 8.297], [9.397, 0.327, 14.426], [4.475, 6.292, 10.22], [2.664, 6.511, 16.1], [3.74, 10.437, 11.824], [7.57, 10.186, 7.596], [7.484, 2.315, 14.106], [2.565, 8.672, 6.823], [10.455, 10.246, 11.602], [9.697, 3.078, 6.754], [8.999, 1.748, 13.757], [6.331, 7.495, 11.493], [3.39, 7.673, 15.187], [2.15, 1.126, 6.222], [9.974, 0.565, 7.66], [9.91, 5.659, 6.63], [6.497, 2.114, 6.983], [3.508, 4.941, 10.148], [7.138, 0.727, 6.412], [8.93, 0.209, 11.436], [8.919, 4.444, 7.102], [8.658, 4.427, 8.72], [4.135, 9.626, 8.925], [7.28, 4.999, 9.366], [5.429, 8.763, 9.442], [1.204, 4.709, 12.147], [6.092, 4.233, 8.598], [2.441, 9.556, 12.25], [2.488, 2.455, 7.118], [8.942, 10.105, 8.478], [6.124, 3.7, 7.055], [1.508, 7.546, 6.34], [8.492, 1.073, 5.568], [6.883, 6.563, 9.111], [8.602, 0.324, 9.871], [9.344, 6.637, 10.447], [3.309, 4.565, 8.584], [6.03, 0.002, 5.467], [0.724, 1.404, 5.49], [4.244, 3.777, 10.96], [3.314, 2.759, 21.612], [5.064, 3.876, 21.893], [-0.183, 5.286, 21.412], [5.057, 5.246, 23.362], [2.966, 9.486, 17.603], [4.828, 3.092, 17.646], [6.988, 4.953, 19.161], [6.817, 1.293, 23.003], [6.814, 0.036, 21.421], [4.015, 1.304, 17.974], [1.563, 10.496, 23.375], [3.606, 4.85, 15.235], [6.811, 8.01, 21.604], [8.667, 9.302, 19.717], [1.532, 1.293, 19.048], [9.519, 5.427, 15.405], [0.282, 9.566, 15.22], [3.273, 10.504, 19.26], [-0.141, 5.459, 19.395], [3.141, 5.324, 19.337], [3.302, 5.286, 21.412], [9.419, 3.67, 16.35], [8.567, 3.874, 21.896], [8.56, 5.249, 23.363], [1.424, 4.028, 19.829], [2.198, 8.748, 15.077], [8.569, 10.497, 23.373], [5.064, 10.497, 23.376], [5.061, 9.127, 21.903], [1.803, 7.874, 18.119], [3.311, 0.035, 21.419], [0.237, 9.599, 17.276], [-0.184, 2.759, 21.614], [3.307, 6.538, 22.997], [1.564, 3.877, 21.9], [-0.142, 10.497, 19.143], [-0.184, 0.037, 21.415], [-0.19, 8.011, 21.607], [5.068, 2.439, 23.423], [1.556, 7.69, 23.427], [10.248, 6.996, 18.004], [1.626, 0.634, 14.878], [6.825, 0.087, 18.0], [3.315, 1.29, 23.003], [8.672, 4.304, 19.863], [6.608, 2.911, 18.55], [3.564, 6.973, 18.436], [1.567, 2.439, 23.43], [5.062, 7.687, 23.425], [9.6, 7.852, 15.348], [7.181, 8.206, 16.797], [6.809, 6.54, 22.992], [1.582, 9.232, 19.721], [6.807, 5.285, 21.408], [6.855, 8.906, 18.93], [8.562, 9.127, 21.899], [-0.184, 1.288, 23.003], [5.072, 4.723, 16.469], [4.137, 6.664, 14.1], [8.668, 6.795, 16.858], [6.818, 2.76, 21.609], [8.557, 7.689, 23.424], [6.637, 8.063, 13.866], [1.509, 6.559, 19.661], [1.56, 9.127, 21.9], [3.31, 8.01, 21.613], [6.5, 10.548, 15.054], [4.987, 4.432, 19.57], [1.561, 5.247, 23.374], [8.565, 2.44, 23.43], [7.984, 2.045, 16.472], [-0.19, 6.541, 22.997], [2.91, 3.845, 17.89], [7.668, 1.566, 18.194], [6.358, 8.88, 15.433], [0.574, 2.4, 16.637], [8.006, 4.89, 17.316], [5.013, 9.323, 19.749], [3.716, 3.089, 12.491], [10.066, 6.638, 14.053], [6.072, 5.82, 13.09], [4.62, 8.682, 15.64], [9.256, 1.539, 18.829], [3.605, 0.27, 15.889], [5.346, 2.099, 15.898], [0.079, 4.282, 17.85], [10.076, 2.84, 14.357], [0.955, 5.737, 13.366], [1.217, 2.308, 14.997], [7.459, 6.859, 18.86], [1.323, 2.936, 18.246], [2.732, 3.124, 15.2]]}, "run_times": ["melt and quench of 2 cells with the learned potential PET-MAD, 64 runs (164 atoms): 2,095 to 5,584 s each on 4 vCPUs (AMD EPYC, Intel Xeon).", "r²SCAN relaxation in VASP, 128 runs (164 atoms): 663 to 18,390 s each on 16 vCPUs (AMD EPYC, Intel Xeon).", "HSE06 single point in VASP, 4 runs (164 atoms): 1,049 to 1,639 s each on 16 vCPUs (AMD EPYC, Intel Xeon)."]}